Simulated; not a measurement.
{"formula": "RbNa2SbF6", "space_group": "R3", "property": "relaxed structure and formation energy", "method": {"name": "r²SCAN", "program": "dft", "known_error": "On oxides and halides in our tests, it missed measured formation enthalpies by 0.07 eV per atom and volumes by 1% on average. Its competing phases and elements may have used any of our builds. Put on one zero, their energies agreed within 0.13 meV per atom in nine of ten, but about one magnetic run in fifty ended in another state."}, "notes": ["A learned potential took the relaxation's first steps, and DFT finished it. No distortion of lower symmetry was looked for, except any that an order of spins or orbitals brings, so the crystal may be unstable against one.", "The values with spin–orbit coupling rest on a further run, with no atom moved. All the others leave it out.", "The hull is built from a list of measured and predicted phases of these elements, in the same method. Most of those were relaxed by a learned potential and then loosely by DFT, which in a few left the potential's cell as it was.", "A label such as Na1 counts that element's sites, in the structure's order.", "The formation energy is relative to bcc Rb, bcc Na, rhombohedral Sb and F₂ molecules.", "Our list of phases has no other structure of this formula, so none was compared.", "The gap of a halide in r²SCAN is typically 25 to 35% too narrow, by our tests."], "structure": {"cell": {"a": 6.178, "c": 14.504}, "sites": [["Rb", "3a", 0, 0, 0], ["Na", "3a", 0, 0, 0.2337], ["Na", "3a", 0, 0, 0.7501], ["Sb", "3a", 0, 0, 0.5256], ["F", "9b", 0.0067, 0.3705, 0.4902], ["F", "9b", 0.1222, 0.7186, 0.2897]], "relaxed_in": "r²SCAN", "before_relaxation": {"source": "a calculated one from the Alexandria database", "space_group": "R3", "cell": {"a": 6.23, "c": 15.269}, "sites": [["Rb", "3a", 0, 0, 0], ["Na", "3a", 0, 0, 0.225], ["Na", "3a", 0, 0, 0.7443], ["Sb", "3a", 0, 0, 0.5245], ["F", "9b", 0.0012, 0.3575, 0.4795], ["F", "9b", 0.1193, 0.7224, 0.2851]]}}, "values": {"formation_energy_eV_per_atom": -2.791, "energy_above_hull_meV_per_atom": 41, "cohesive_energy_eV_per_atom": 3.86, "band_gap_eV": 5.09, "gap_is_direct": false, "least_direct_gap_eV": 5.15, "density_g_per_cm3": 3.82, "volume_Å3_per_atom": 15.98, "magnetic_order": "none", "formation_energy_with_spin_orbit_eV_per_atom": -2.786, "band_gap_with_spin_orbit_eV": 5.04, "least_direct_gap_with_spin_orbit_eV": 5.11, "dimensions_of_bonding": 3, "is_polar": true, "nearest_neighbours_Å": {"Sb–F": 2.05, "Na–F": 2.21, "Rb–F": 2.7}, "neighbours": {"Rb": "9 F (3 at 2.70, 3 at 3.03 and 3 at 3.21 Å) [3 more F at 3.66 Å]", "Na1": "6 F (3 at 2.29 and 3 at 2.36 Å)", "Na2": "6 F (3 at 2.21 and 3 at 2.37 Å) [NaF₆ octahedron, angles 66 to 99°]", "Sb": "6 F (3 at 2.05 and 3 at 2.33 Å)", "F1": "2 Na at 2.21 and 2.29 Å, 1 Sb at 2.33 Å and 2 Rb at 3.03 and 3.21 Å", "F2": "1 Sb at 2.05 Å, 2 Na at 2.36 and 2.37 Å and 1 Rb at 2.70 Å"}, "shortest_distances_of_other_pairs_Å": {"Na–Sb": 3.26, "Rb–Na": 3.39}, "lowest_mixture_of_other_formulas": [{"formula": "Na2SbF5", "space_group": "P2_12_12_1", "share_of_atoms": 0.4, "formation_energy_eV_per_atom": -2.776, "structure_is_from": "the Materials Project"}, {"formula": "Rb2SbF5", "space_group": "Cmcm", "share_of_atoms": 0.4, "formation_energy_eV_per_atom": -2.829, "structure_is_by_analogy": true}, {"formula": "NaF", "space_group": "Fm-3m", "share_of_atoms": 0.2, "formation_energy_eV_per_atom": -2.951, "structure_is_from": "the Materials Project"}], "energy_above_that_mixture_meV_per_atom": 41}, "notes_on_the_results": {"notes": ["Through its 6 F, Na1 shares edges with 3 Sb, and corners with 6 Na (Na–F–Na 137 to 140°). Through its 6 F, Na2 shares a face with 1 Sb, and corners with 6 Na (Na–F–Na 137 to 140°) and 3 Sb. Through its 6 F, Sb shares a face with 1 Na, edges with 3 Na, and corners with 3 Na. That count leaves out Rb.", "No moments survive from a start with parallel spins.", "The band gap is indirect, from a point near k = (0, 0.39, 1.38) to the zone-boundary point k = (0, 0, 1.5). The least direct gap lies at the zone-boundary point k = (0, 0, 1.5). Here k is in the reciprocal axes of the conventional cell."]}, "run_times": {"relaxation_and_ground_state": ["The learned potential PET-MAD, first guess at the structure, which DFT may not use (10 atoms): 9 s on 4 vCPUs (AMD EPYC).", "r²SCAN single point, 3 runs (10 atoms): from 5 s (50 k-points) to 13 s (6×6×6 k-mesh) on 4 vCPUs (Intel Xeon), summing to 30 s.", "r²SCAN relaxation (10 atoms, 4×4×4 k-mesh, 6 steps): 14 s on 4 vCPUs (Intel Xeon).", "r²SCAN single point with band energies, 2 runs (10 atoms, 4×4×4 k-mesh): 12 s (bands at 34 k-points) and 22 s (bands at 80 k-points) on 4 vCPUs (Intel Xeon).", "r²SCAN+SOC single point with band energies (10 atoms, 50 k-points, bands at 9 k-points): 3 s on 16 vCPUs (AMD EPYC).", "Together these used 6.6 vCPU-minutes."]}}